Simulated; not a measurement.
{"formula": "KSbSe2", "space_group": "P-1", "property": "the gap's shift by zero-point motion and by warming, and its slope", "method": {"name": "the gap with temperature, starting from the crystal as relaxed in r²SCAN+rVV10", "program": "VASP 6.6.1; our DFT code; the learned potential PET-OMAD", "settings": {"functional": "r2SCAN"}, "run_in": "r²SCAN", "in_general": "Second-order perturbation theory (Allen, Heine and Cardona, non-adiabatic) shifts the ground state's band edges by PBEsol's or r²SCAN's harmonic phonons, corrected for long polar waves. Thermal expansion comes from a learned potential, which relaxes the crystal itself, and its effect from the ground state's method. Anharmonicity, spin–orbit coupling and excitons are omitted. PBE's zero-point shifts mostly lie within 25% of measured ones (Miglio and others, 2020), and slopes are usually too gentle. A run that names no functional takes r²SCAN where the tool allows that for the crystal, and otherwise PBEsol. In our tests on 15 crystals, r²SCAN's zero-point shifts were 40% over measured ones at the median. PBEsol's shifts are ABINIT's or Quantum ESPRESSO 7.5's, with our own pseudopotentials. r²SCAN's are VASP's, from displaced supercells. Our scripts join the sums and work out α, the expansion, supercells' force constants and, outside ABINIT, the longest waves."}, "caution": "Some of these results are doubtful; see the notes after them.", "values": {"zero-point_shift_of_the_gap_with_r²SCAN's_phonons_in_meV": null, "shift_of_the_gap_at_300_K_from_the_static_crystal's_with_r²SCAN's_phonons_in_meV": null, "change_of_the_gap_with_temperature_near_300_K_with_r²SCAN's_phonons_in_meV/K": null, "change_of_the_gap_with_temperature_near_300_K_at_a_fixed_lattice_with_r²SCAN's_phonons_in_meV/K": null, "zero-point_shift_of_the_gap_at_a_fixed_lattice_with_r²SCAN's_phonons_in_meV": null, "shift_of_the_gap_at_300_K_at_a_fixed_lattice_with_r²SCAN's_phonons_in_meV": null, "band_gap_at_300_K_with_r²SCAN's_phonons_in_eV": null, "Fröhlich_coupling_α_of_the_more_strongly_coupled_carrier_with_r²SCAN's_phonons": null}, "structure": {"cell": {"a": 6.435, "b": 6.435, "c": 12.427, "alpha": 99.34, "beta": 99.13, "gamma": 103.32}, "sites": [["K", "2i", 0.063, 0.3236, 0.1538], ["K", "2i", 0.4125, 0.7244, 0.5868], ["Sb", "2i", 0.0772, 0.1989, 0.65], ["Sb", "2i", 0.4897, 0.7742, 0.087], ["Se", "2i", 0.0681, 0.216, 0.4066], ["Se", "2i", 0.1009, 0.2142, 0.8796], ["Se", "2i", 0.4757, 0.8155, 0.8628], ["Se", "2i", 0.493, 0.2524, 0.6753]], "relaxed_in": "r²SCAN+rVV10", "starting_structure": "a measured one from the Crystallography Open Database"}, "notes_on_the_results": {"notes": ["The gap with temperature, by the non-adiabatic theory of Allen, Heine and Cardona in VASP, with r²SCAN's electrons and harmonic phonons in the ground state's own cell: not settled. In r²SCAN a phonon branch is imaginary or nearly so between the wave vectors that were calculated. Either the crystal is close to a distortion or the interpolation fails, and harmonic averages can't be trusted. What was calculated follows, but may be far off, and counts as no value. Between the ground state's band edges this calculation has a gap of 1.65 eV.", "At a fixed lattice, zero-point motion moves the valence edge (at the zone-boundary point k = (0, 0.5, 0)) by +97 meV and the conduction edge (at a point near k = (−0.49, 0.15, 0.32)) by −85, and so the gap by −182. At 300 K these are +251, −214 and −465 meV.", "For comparison, the long-range field of polar phonons alone would bind a hole by 97 meV (α = 6.5, with ⟨√m⟩² = 4.2 electron masses), and an electron by 43 meV (α = 2.9, with ⟨√m⟩² = 0.83 electron masses). That is Fröhlich's αħω, with ε∞ = 6.6, ε₀ = 25.9 and a mean polar phonon of 15 meV. The Born charges and ε∞ are by perturbation theory in our DFT code, with r²SCAN.", "The phonons' mean energy is 14 meV. The atoms' root mean square displacements along one axis at 0 and 300 K are, in pm: K 6.7 and 16.8; Se 5.1 and 15.6; Sb 4.7 and 17.1.", "The thermal expansion is left out, since in the learned potential PET-OMAD, which relaxes the structure in place of DFT, some modes change so steeply with strain that the approximation fails by 300 K, as it does near a soft mode or in a very anharmonic crystal. Taken at face value it gives a mean linear coefficient of 54.3 × 10⁻⁶/K.", "Without the expansion there are no totals. At a fixed lattice, the gap changes by −1.200 meV/K near 300 K. None of these shifts is settled.", "The phonons were calculated in one supercell, of 64 atoms and with one wave vector for its electrons, and interpolated to a mesh of 12×12×6, with a correction for longer polar waves. Halving that mesh moves the shifts at 0 and 300 K by 27 and 26 meV, and the slope by 0.00 meV/K. Another valley lies close to the valence edge, and may shift differently. A hole couples so strongly that it may well trap itself, which this theory leaves out. The sum's broadening, of 20 meV, makes the polar phonons' part of the slope a tenth or two too steep. Some phonons come out imaginary or next to zero from the interpolation, and the imaginary ones are left out. Spin–orbit coupling is left out, which with Sb can change an edge and its shift.", "A second run, in a wider supercell, could outlast the 20 hours that a run is given here."]}, "run_times": {"this_calculation": ["Our DFT code, r²SCAN single point (16 atoms, 36 k-points): 22 s on 4 vCPUs (Intel Xeon).", "Our DFT code, r²SCAN DFPT permittivity and Born charges with their ground state (16 atoms, 36 k-points, further k-points of its own for the field's response): 8.1 min on 4 vCPUs (Intel Xeon Platinum 8259CL).", "The learned potential PET-OMAD, relaxation, and quasi-harmonic phonons in supercells (16-atom unit cell): 2.0 min on 16 vCPUs (AMD EPYC).", "Our DFT code, r²SCAN+rVV10 single point with band energies, 2 runs (16 atoms, 24 k-points, bands at 1 k-point): 18 s each on 4 vCPUs (Intel Xeon).", "Our DFT code, r²SCAN+rVV10 single point with band energies, 5 runs (16 atoms, 24 k-points): from 7 s (bands at 37 k-points) to 11 s (bands at 22 k-points) on 16 vCPUs, summing to 42 s."]}}